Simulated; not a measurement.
{"formula": "Sr2Co12P7", "space_group": "P-6", "property": "electric field gradients and quadrupole couplings", "method": {"name": "r²SCAN", "program": "dft", "known_error": "In our tests on 74 crystals, none a known magnet or with a U, 83 quadrupole couplings lay typically 10% from the measured ones, but small ones can be far off, and in four salts with nearly degenerate d orbitals Fe's Mössbauer splittings were mostly 1.6 to 3 times too large."}, "notes": ["The gradients are for atoms at rest. Vzz is the tensor's principal value of largest size. A coupling is the size of eQVzz/h, for the isotope's tabulated quadrupole moment Q (Stone, IAEA, INDC(NDS)-0833, 2021). A site's number counts its element's sites in the structure's order.", "The gradients are those of the magnetic state, whose order, uneven filling of the orbitals or slight distortion can give a site a gradient or an asymmetry that the structure's symmetry forbids. Where it makes a site's atoms differ, the largest is given. An NQR line leaves out the hyperfine field of that order, which would split it.", "The remaining notes are on the crystal's structure and ground state.", "r²SCAN puts the magnetic metals Cr, Fe and Co too low in energy beside many of their compounds, so one that has been made can seem unstable, most of all where that element is among its competing phases.", "r²SCAN can give a metal moments that are too large, or that the real one lacks, and can choose the wrong order."], "structure": {"cell": {"a": 9.048, "c": 3.652}, "sites": [["Sr", "1a", 0, 0, 0], ["Sr", "1d", "1/3", "2/3", 0.5], ["Co", "3j", 0.0903, 0.3891, 0], ["Co", "3j", 0.3969, 0.2158, 0], ["Co", "3k", 0.0478, 0.7604, 0.5], ["Co", "3k", 0.5522, 0.1301, 0.5], ["P", "1e", "2/3", "1/3", 0], ["P", "3j", 0.0739, 0.6364, 0], ["P", "3k", 0.2711, 0.0425, 0.5]], "relaxed_in": "r²SCAN", "starting_structure": "a guess, made by putting other elements into another crystal's structure, and relaxing or resizing it with learned potentials"}, "values": {"sites": {"Sr1": {"Vzz_1e21_V_per_m2": 1.35, "asymmetry": 0.0, "isotope": "87Sr", "quadrupole_coupling_size_MHz": 9.97, "highest_NQR_line_MHz": 1.66}, "Sr2": {"Vzz_1e21_V_per_m2": -0.18, "asymmetry": 0.0, "isotope": "87Sr", "quadrupole_coupling_size_MHz": 1.33, "highest_NQR_line_MHz": 0.221}, "Co1": {"Vzz_1e21_V_per_m2": -3.81, "asymmetry": 0.56, "Vzz_axis": "at right angles to c", "isotope": "59Co", "quadrupole_coupling_size_MHz": 38.7, "highest_NQR_line_MHz": 8.02}, "Co2": {"Vzz_1e21_V_per_m2": -2.66, "asymmetry": 0.62, "Vzz_axis": "at right angles to c", "isotope": "59Co", "quadrupole_coupling_size_MHz": 27.0, "highest_NQR_line_MHz": 5.56}, "Co3": {"Vzz_1e21_V_per_m2": -2.52, "asymmetry": 0.07, "Vzz_axis": "at right angles to c", "isotope": "59Co", "quadrupole_coupling_size_MHz": 25.6, "highest_NQR_line_MHz": 5.49}, "Co4": {"Vzz_1e21_V_per_m2": -3.76, "asymmetry": 0.77, "Vzz_axis": "at right angles to c", "isotope": "59Co", "quadrupole_coupling_size_MHz": 38.1, "highest_NQR_line_MHz": 7.66}, "P1": {"Vzz_1e21_V_per_m2": 4.32, "asymmetry": 0.0}, "P2": {"Vzz_1e21_V_per_m2": -3.1, "asymmetry": 0.39}, "P3": {"Vzz_1e21_V_per_m2": 0.92, "asymmetry": 0.07}}}, "ground_state": {"method": "r²SCAN", "program": "dft", "energy_above_hull_meV_per_atom": 66, "magnetic_order": "ferromagnetic"}, "notes_on_the_results": {"notes": ["By Löwdin's projections, Co1's d orbitals hold 7.94 electrons, and dxy + dx²−y² − (dxz + dyz)/2 − dz² is −0.07, with z along the axis of Vzz; Co2's d orbitals hold 8.01 electrons, and dxy + dx²−y² − (dxz + dyz)/2 − dz² is −0.02, with z along the axis of Vzz; Co4's d orbitals hold 7.87 electrons, and dxy + dx²−y² − (dxz + dyz)/2 − dz² is −0.04, with z along the axis of Vzz. These counts move charge from anions to cations, so they compare only between sites with like neighbours, and to about 0.03 electron. A positive imbalance makes Vzz more positive, but uneven p orbitals, which aren't counted, often outweigh it.", "At Sr1, Sr2, P1, P2 and P3, a coarser mesh of k-points may change the gradient by up to a quarter, or by 0.04 × 10²¹ V/m² where it is small."]}, "run_times": {"this_property": ["r²SCAN single point with electric field gradients, 2 runs (21 atoms, spin-polarised): 3.2 min (504 k-points) and 4.2 min (833 k-points) on 16 vCPUs (Intel Xeon).", "r²SCAN single point (21 atoms, 504 k-points, spin-polarised): 6.6 min on 16 vCPUs (Intel Xeon).", "Together these used 3.7 vCPU-hours."]}}